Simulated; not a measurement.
{"formula": "CaCuAs", "space_group": "P6_3/mmc", "property": "lattice thermal conductivity", "of": {"temperature_K": 600}, "method": {"name": "the phonons' Boltzmann equation with three-phonon, four-phonon and isotope scattering, and wave-like tunnelling between branches, on forces from r²SCAN", "program": "The DFT code, phono3py 4.13 and FourPhonon 1.3, with our own scripts for the force constants", "known_error": "In our test of r²SCAN near 300 K on 44 crystals that are bonded in three dimensions, it lay typically 13% above single crystals' measured values and 50% above polycrystals', and one in ten was off by a factor of 2."}, "notes": ["The crystal is taken as perfectly ordered, and any mixing of its elements on one kind of site, as in a solid solution, would usually lower the conductivity, and greatly if their masses differ widely.", "The conductivity is a mean over directions, for the perfect lattice as it is at 0 K, whether or not that survives to this temperature.", "The force constants were fitted to the forces in 92 randomly displaced supercells, without the long-range forces of Born charges, for which the crystal's gap in r²SCAN is too narrow.", "The strongest bonds set the cubic forces' share, which says little of a loosely held atom.", "The carriers' medians are weighted by the heat that each mode carries, and that of the free path needn't be the product of the other two. These medians follow whichever modes still carry the heat, so more scattering can raise them.", "Branches are counted from the lowest at each wavevector.", "The phonons' mesh has 2,025 wavevectors, and a listed mode's share of the heat is that of all its equivalent wavevectors together. The modes nearest Γ also stand for the longer waves that the mesh misses, so their shares, and those of the lowest frequencies, depend on the mesh.", "Tunnelling between branches is in the conductivity, and is left out of the shares of the heat and of the medians.", "The grains' walls are taken to scatter every phonon. The values by axis within one grain have the bulk crystal's tunnelling.", "Wavevectors q are in the reciprocal axes of the conventional cell."], "caution": "The crystal's structure or ground state is in some doubt; see the notes after the results.", "values": {"conductivity_W_per_m_K": 2.6, "conductivity_by_axis_W_per_m_K": {"a": 3.1, "b": 3.1, "c": 1.6}, "isotopically_pure_conductivity_W_per_m_K": 2.6, "conductivity_in_100_nm_grains_W_per_m_K": 2.1, "conductivity_by_axis_within_one_100_nm_grain_W_per_m_K": {"a": 2.5, "b": 2.5, "c": 1.2}, "frequency_below_which_heat_is_carried_in_100_nm_grains_cm-1": {"50%": 83, "90%": 150}, "percent_of_heat_by_the_lowest_three_branches_in_100_nm_grains": 56, "lattice_thermal_diffusivity_mm2_per_s": 1.3, "isochoric_heat_capacity_MJ_per_m3_K": 2.06, "heat_carriers": {"median_free_path_nm": 11, "median_speed_km_per_s": 2.7, "median_lifetime_ps": 3.4, "percent_of_heat_capacity_that_carries_half_the_heat": 1.6}, "frequency_below_which_heat_is_carried_cm-1": {"50%": 71, "90%": 138}, "percent_of_heat_by_frequency_cm-1": {"0 to 20": 4, "20 to 40": 22, "40 to 60": 15, "60 to 80": 15, "80 to 100": 14, "100 to 120": 15, "120 to 140": 6, "140 to 160": 2, "160 to 180": 2, "over 180": 5}, "percent_of_heat_by_branch": {"1": 16, "2": 19, "3": 28, "4": 6, "5": 8, "6": 7, "7 to 18": 16}, "modes_that_carry_the_most_heat": [{"branch": 3, "at": "q = (1/15, 0, 0)", "equivalent_wavevectors": 6, "frequency_cm-1": 36, "speed_km_per_s": 5.8, "lifetime_ps": 24, "percent_of_heat": 6.7}, {"branch": 3, "at": "q = (1/15, 0, 1/9)", "equivalent_wavevectors": 12, "frequency_cm-1": 40, "speed_km_per_s": 5.3, "lifetime_ps": 10, "percent_of_heat": 4.0}, {"branch": 2, "at": "q = (1/15, 0, 0)", "equivalent_wavevectors": 6, "frequency_cm-1": 21, "speed_km_per_s": 3.4, "lifetime_ps": 31, "percent_of_heat": 2.9}, {"branch": 3, "at": "q = (0, 0, 1/9)", "equivalent_wavevectors": 2, "frequency_cm-1": 19, "speed_km_per_s": 4.1, "lifetime_ps": 79, "percent_of_heat": 2.8}, {"branch": 1, "at": "q = (1/15, 0, 1/9)", "equivalent_wavevectors": 12, "frequency_cm-1": 22, "speed_km_per_s": 2.8, "lifetime_ps": 26, "percent_of_heat": 2.6}, {"branch": 2, "at": "q = (1/15, 0, 1/9)", "equivalent_wavevectors": 12, "frequency_cm-1": 25, "speed_km_per_s": 3.2, "lifetime_ps": 18, "percent_of_heat": 2.5}, {"branch": 1, "at": "q = (1/15, 0, 2/9)", "equivalent_wavevectors": 12, "frequency_cm-1": 32, "speed_km_per_s": 2.7, "lifetime_ps": 22, "percent_of_heat": 1.7}, {"branch": 3, "at": "q = (1/15, 1/15, 1/9)", "equivalent_wavevectors": 12, "frequency_cm-1": 64, "speed_km_per_s": 5.2, "lifetime_ps": 5.0, "percent_of_heat": 1.4}], "heat_capacity_weighted_anharmonic_linewidth_percent_of_frequency": 3.2, "cubic_forces_at_classical_thermal_displacements_percent_of_harmonic": 29, "four_phonon_percent_of_heat_carrying_phonons_scattering": 15, "tunnelling_percent_of_conductivity": 6}, "structure": {"cell": {"a": 4.158, "c": 7.945}, "sites": [["Ca", "2a", 0, 0, 0], ["Cu", "2c", "1/3", "2/3", 0.25], ["As", "2d", "1/3", "2/3", 0.75]], "relaxed_in": "r²SCAN", "starting_structure": "a calculated one from the Materials Project"}, "ground_state": {"method": "r²SCAN", "program": "dft", "energy_above_hull_meV_per_atom": 0, "magnetic_order": "none"}, "notes_on_the_results": {"notes": ["The conductivity would be 19% higher without four-phonon scattering, and 1% lower in the relaxation-time approximation.", "Our own correction for the longest sound waves, which phono3py's mesh samples poorly, gives 9% of the conductivity.", "Tunnelling isn't calculated again for the mean values without four-phonon scattering, with one isotope of each element and in grains, but is held at 0.15 W/(m K).", "By the fitted force constants, the lowest optical mode at Γ is 82 cm⁻¹, moving the atoms mostly perpendicular to c, with 51% of its kinetic energy on Cu and 49% on As; and the lowest mode of the waves that double the cell, at A, is 54 cm⁻¹, moving the atoms mostly perpendicular to c, with 43% of its kinetic energy on As, 40% on Cu and 16% on Ca.", "A separate calculation of its harmonic spectrum, by frozen waves, found no imaginary mode at its own wavevectors.", "The remaining notes are on the crystal's structure and ground state.", "In r²SCAN, a gap as narrow as this crystal's is often half the real one, or less."]}, "run_times": {"this_property": ["Drawing of randomly displaced supercells: 1 s on 4 vCPUs (Intel Xeon).", "r²SCAN single point, 94 runs: from 11 s (18 atoms, 48 k-points) to 58 s (30 atoms, 80 k-points) on 16 vCPUs (AMD EPYC), summing to 37 min.", "r²SCAN single point, 2 runs (18 atoms, 36 k-points): 25 s each on 4 vCPUs (AMD EPYC).", "phono3py and FourPhonon, phonon Boltzmann transport with three-phonon scattering and randomly sampled four-phonon processes, after a fit of force constants to given forces (6 atoms, 2,025 three-phonon q-points): 2.2 min on 16 vCPUs (Intel Xeon).", "Together these used 10 vCPU-hours."]}}